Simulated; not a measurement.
{"series": "Ions by the loss of X from SiFBrX, in the gas", "what_changes": "the ligand X", "about": "These values are gathered from the members' own records, and the series may have further members that aren't given here. A pair of members is compared in the methods that have both. The methods disagree on it if two put it in opposite orders, each by more than any stated margin, and it's otherwise too close to tell if one is within that margin. Signs are counted likewise. A percentage is null where the mean size is within the margin. Agreement between methods doesn't show that they're right.", "quantities": [{"quantity": "the threshold at 0 K of dissociative attachment, with the electron on what is lost, in eV", "methods_and_checks": ["A threshold is the least energy that an electron has to bring for the parts at rest, with no barrier or resonance calculated, and a negative one means that the step gives out energy. Single points in PySCF, in a triple-zeta basis with diffuse functions (quadruple zeta for CCSD(T)), on ωB97X-D3(BJ) structures, with a shared spin–orbit shift and, unless the value is vertical, zero-point energy. A member may never have been made. Each ion has the lowest form that any start reached. Other isomers weren't searched for, and may lie lower. Thresholds of attachment aren't checked against measurements."], "members": [{"member": "e⁻ + SiHFBr → SiFBr + H⁻ (X = H)", "ωB97M-V": 0.97, "PBE0-D3(BJ)": 1.38, "r²SCAN-D4": 1.43, "B2GP-PLYP-D3(BJ)": 1.38, "CCSD(T)": 1.16}, {"member": "e⁻ + SiFClBr → SiFBr + Cl⁻ (X = Cl)", "ωB97M-V": -0.95, "PBE0-D3(BJ)": -0.59, "r²SCAN-D4": -0.48, "B2GP-PLYP-D3(BJ)": -0.74, "CCSD(T)": -0.8}, {"member": "e⁻ + SiFBrI → SiFBr + I⁻ (X = I)", "ωB97M-V": -1.82, "PBE0-D3(BJ)": -1.42, "r²SCAN-D4": -1.36, "B2GP-PLYP-D3(BJ)": -1.54, "CCSD(T)": -1.71}], "agreement": {"margin": 0.05, "all methods": {"on_each_member's_sign": {"agree": 3, "disagree": 0}, "on_each_pair's_order": {"agree": 3, "disagree": 0}}, "PBE0-D3(BJ) against ωB97M-V": {"on_each_member's_sign": {"agree": 3, "disagree": 0}, "on_each_pair's_order": {"agree": 3, "disagree": 0}, "mean_difference": 0.39, "mean_absolute_difference_as_percent_of_the_mean_size": 31.3, "mean_absolute_difference_in_changes_between_members_as_percent_of_their_mean_size": 1.8}, "r²SCAN-D4 against ωB97M-V": {"on_each_member's_sign": {"agree": 3, "disagree": 0}, "on_each_pair's_order": {"agree": 3, "disagree": 0}, "mean_difference": 0.463, "mean_absolute_difference_as_percent_of_the_mean_size": 37.2, "mean_absolute_difference_in_changes_between_members_as_percent_of_their_mean_size": 0.4}, "B2GP-PLYP-D3(BJ) against ωB97M-V": {"on_each_member's_sign": {"agree": 3, "disagree": 0}, "on_each_pair's_order": {"agree": 3, "disagree": 0}, "mean_difference": 0.3, "mean_absolute_difference_as_percent_of_the_mean_size": 24.1, "mean_absolute_difference_in_changes_between_members_as_percent_of_their_mean_size": 7.2}, "CCSD(T) against ωB97M-V": {"on_each_member's_sign": {"agree": 3, "disagree": 0}, "on_each_pair's_order": {"agree": 3, "disagree": 0}, "mean_difference": 0.15, "mean_absolute_difference_as_percent_of_the_mean_size": 12.0, "mean_absolute_difference_in_changes_between_members_as_percent_of_their_mean_size": 2.9}}}, {"quantity": "the threshold at 0 K of dissociative ionisation, in eV", "methods_and_checks": ["A threshold is the least energy that an electron has to bring for the parts at rest, with no barrier or resonance calculated, and a negative one means that the step gives out energy. Single points in PySCF, in a triple-zeta basis with diffuse functions (quadruple zeta for CCSD(T)), on ωB97X-D3(BJ) structures, with a shared spin–orbit shift and, unless the value is vertical, zero-point energy. A member may never have been made. Each ion has the lowest form that any start reached. Other isomers weren't searched for, and may lie lower. The check that follows covers only the members that are marked as within it. On 16 measured thresholds of dissociative ionisation (of halomethanes, three hydrides and three carbonyls), ωB97M-V is off by a mean of 0.25 eV (2.1%), which passes the limit of 3% that was set beforehand, as do its trends."], "members": [{"member": "e⁻ + SiHFBr → SiFBr⁺ + H + 2 e⁻ (X = H)", "ωB97M-V": 11.61, "PBE0-D3(BJ)": 11.68, "r²SCAN-D4": 11.7, "B2GP-PLYP-D3(BJ)": 11.64, "CCSD(T)": 11.75}, {"member": "e⁻ + SiFClBr → SiFBr⁺ + Cl + 2 e⁻ (X = Cl)", "ωB97M-V": 12.52, "PBE0-D3(BJ)": 12.65, "r²SCAN-D4": 12.68, "B2GP-PLYP-D3(BJ)": 12.52, "CCSD(T)": 12.59}, {"member": "e⁻ + SiFBrI → SiFBr⁺ + I + 2 e⁻ (X = I)", "ωB97M-V": 10.98, "PBE0-D3(BJ)": 11.27, "r²SCAN-D4": 11.24, "B2GP-PLYP-D3(BJ)": 11.12, "CCSD(T)": 11.1}], "agreement": {"margin": 0.05, "all methods": {"on_each_member's_sign": {"agree": 3, "disagree": 0}, "on_each_pair's_order": {"agree": 3, "disagree": 0}}, "PBE0-D3(BJ) against ωB97M-V": {"on_each_member's_sign": {"agree": 3, "disagree": 0}, "on_each_pair's_order": {"agree": 3, "disagree": 0}, "mean_difference": 0.163, "mean_absolute_difference_as_percent_of_the_mean_size": 1.4, "mean_absolute_difference_in_changes_between_members_as_percent_of_their_mean_size": 14.3}, "r²SCAN-D4 against ωB97M-V": {"on_each_member's_sign": {"agree": 3, "disagree": 0}, "on_each_pair's_order": {"agree": 3, "disagree": 0}, "mean_difference": 0.17, "mean_absolute_difference_as_percent_of_the_mean_size": 1.5, "mean_absolute_difference_in_changes_between_members_as_percent_of_their_mean_size": 11.0}, "B2GP-PLYP-D3(BJ) against ωB97M-V": {"on_each_member's_sign": {"agree": 3, "disagree": 0}, "on_each_pair's_order": {"agree": 3, "disagree": 0}, "mean_difference": 0.0567, "mean_absolute_difference_as_percent_of_the_mean_size": 0.5, "mean_absolute_difference_in_changes_between_members_as_percent_of_their_mean_size": 9.1}, "CCSD(T) against ωB97M-V": {"on_each_member's_sign": {"agree": 3, "disagree": 0}, "on_each_pair's_order": {"agree": 3, "disagree": 0}, "mean_difference": 0.11, "mean_absolute_difference_as_percent_of_the_mean_size": 0.9, "mean_absolute_difference_in_changes_between_members_as_percent_of_their_mean_size": 4.5}}}, {"quantity": "the threshold at 0 K of dissociative attachment, with the electron on what remains, in eV", "methods_and_checks": ["A threshold is the least energy that an electron has to bring for the parts at rest, with no barrier or resonance calculated, and a negative one means that the step gives out energy. Single points in PySCF, in a triple-zeta basis with diffuse functions (quadruple zeta for CCSD(T)), on ωB97X-D3(BJ) structures, with a shared spin–orbit shift and, unless the value is vertical, zero-point energy. A member may never have been made. Each ion has the lowest form that any start reached. Other isomers weren't searched for, and may lie lower. Thresholds of attachment aren't checked against measurements."], "members": [{"member": "e⁻ + SiHFBr → SiFBr⁻ + H (X = H)", "ωB97M-V": 0.9, "PBE0-D3(BJ)": 0.9, "r²SCAN-D4": 1.01, "B2GP-PLYP-D3(BJ)": 0.97, "CCSD(T)": 0.97}, {"member": "e⁻ + SiFClBr → SiFBr⁻ + Cl (X = Cl)", "ωB97M-V": 1.81, "PBE0-D3(BJ)": 1.87, "r²SCAN-D4": 1.99, "B2GP-PLYP-D3(BJ)": 1.86, "CCSD(T)": 1.8}, {"member": "e⁻ + SiFBrI → SiFBr⁻ + I (X = I)", "ωB97M-V": 0.27, "PBE0-D3(BJ)": 0.49, "r²SCAN-D4": 0.55, "B2GP-PLYP-D3(BJ)": 0.46, "CCSD(T)": 0.31}], "agreement": {"margin": 0.05, "all methods": {"on_each_member's_sign": {"agree": 3, "disagree": 0}, "on_each_pair's_order": {"agree": 3, "disagree": 0}}, "PBE0-D3(BJ) against ωB97M-V": {"on_each_member's_sign": {"agree": 3, "disagree": 0}, "on_each_pair's_order": {"agree": 3, "disagree": 0}, "mean_difference": 0.0933, "mean_absolute_difference_as_percent_of_the_mean_size": 9.4, "mean_absolute_difference_in_changes_between_members_as_percent_of_their_mean_size": 14.3}, "r²SCAN-D4 against ωB97M-V": {"on_each_member's_sign": {"agree": 3, "disagree": 0}, "on_each_pair's_order": {"agree": 3, "disagree": 0}, "mean_difference": 0.19, "mean_absolute_difference_as_percent_of_the_mean_size": 19.1, "mean_absolute_difference_in_changes_between_members_as_percent_of_their_mean_size": 11.0}, "B2GP-PLYP-D3(BJ) against ωB97M-V": {"on_each_member's_sign": {"agree": 3, "disagree": 0}, "on_each_pair's_order": {"agree": 3, "disagree": 0}, "mean_difference": 0.103, "mean_absolute_difference_as_percent_of_the_mean_size": 10.4, "mean_absolute_difference_in_changes_between_members_as_percent_of_their_mean_size": 9.1}, "CCSD(T) against ωB97M-V": {"on_each_member's_sign": {"agree": 3, "disagree": 0}, "on_each_pair's_order": {"agree": 3, "disagree": 0}, "mean_difference": 0.0333, "mean_absolute_difference_as_percent_of_the_mean_size": 4.0, "mean_absolute_difference_in_changes_between_members_as_percent_of_their_mean_size": 5.2}}}]}